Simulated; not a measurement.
{"formula": "Rb2CoPt2S4", "space_group": "C2/m", "property": "band gap", "method": {"name": "HSE06, without phonons or spin–orbit coupling, but for the values that name the coupling", "program": "dft", "known_error": "In our tests on 44 magnetic insulators of 3d metals, HSE06 missed the measured gap, mostly an edge of absorption, by 0.7 eV on average, and was usually too wide."}, "notes": ["Whether the gap is direct is judged in the zone of the magnetic cell, which is twice as large as the crystal's primitive cell and folds its bands.", "HSE06 can open a false gap in a magnetic chalcogenide, pnictide or intermetallic compound of V, Cr, Fe, Co or Ni that is really a metal, or make a real gap far too wide: in one of our tests three times the measured one.", "That is with the moments along c, and is only an estimate, since a magnet's band edges may be other states in the two methods.", "The remaining notes are on the crystal's structure and ground state.", "r²SCAN's large moments can open a gap in a chalcogenide or pnictide of Fe, Co or Ni that is really a metal, as FeSe is, though a real gap may also be over twice as wide.", "r²SCAN+rVV10 can choose the wrong magnetic order, or give one to a crystal that really has none."], "values": {"band_gap_eV": 2.01, "gap_type": "indirect", "least_direct_gap_eV": 2.26, "band_gap_with_spin_orbit_eV": 1.99}, "structure": {"cell": {"a": 6.449, "b": 13.319, "c": 5.778, "beta": 120.4}, "sites": [["Rb", "4g", 0, 0.3414, 0], ["Co", "2a", 0, 0, 0], ["Pt", "2c", 0, 0, 0.5], ["Pt", "2d", 0, 0.5, 0.5], ["S", "8j", 0.1742, 0.112, 0.332]], "relaxed_in": "r²SCAN+rVV10", "starting_structure": "a calculated one, made by putting other elements into a structure from the Materials Project or the Crystallography Open Database and relaxing it with the learned potential PET-OMat"}, "ground_state": {"method": "r²SCAN+rVV10", "program": "dft", "energy_above_hull_meV_per_atom": 25, "band_gap_eV": 0.89, "band_gap_with_spin_orbit_eV": 0.87, "magnetic_order": "antiferromagnetic"}, "notes_on_the_results": {"notes": ["The gap with spin–orbit coupling is HSE06's, less the 0.02 eV that the coupling takes from the gap in r²SCAN+rVV10 on this structure.", "The remaining notes are on the crystal's structure and ground state.", "The crystal's relaxation began in space group Fmmm with 9 atoms in the primitive cell, and didn't keep that symmetry."]}, "run_times": {"this_property": ["HSE06 single point with band energies (18 atoms, 24 k-points, bands at 7 k-points, spin-polarised): 86 s on 32 vCPUs (Intel Xeon)."]}}